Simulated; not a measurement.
{"formula": "CaAl2O4", "space_group": "P2_1/m", "property": "point defect", "of": {"defect": "Gd on Ca's site"}, "method": {"name": "HSE06 supercell at one k-point, with the atoms held where r²SCAN left them after a search in PBEsol, and corrected for its size, with the 4f electrons of Gd held in the core, as many as Gd³⁺ has", "program": "VASP 6.6.1, with our DFT code for the band gap and the permittivities, and pydefect 0.10.1 for the correction", "known_error": "This sort of defect wasn't checked systematically, but donors' levels deeper than 0.1 eV were 0.3 eV from measured ones on average, and anion vacancies' 0.5 eV; any level at which the 4f shell of Gd gains or loses an electron is missing, and so is any charge that needs one."}, "notes": ["Charges from +1 to −3 were calculated, in a supercell of 112 atoms whose images lie 11.0 Å apart. There, at one mean-value k-point, away from Γ, VASP relaxed 16 defect structures with PBEsol, and then, with r²SCAN, the best at each charge that the defect held. A relaxation stops, often at its first step in the second functional, once it is predicted to gain under 4 meV more in the first or 8 meV in the second, and that gain is counted. One that runs out of steps may have up to 50 meV left. The size correction (after Kumagai and Oba) uses a static permittivity of 8.9 to 10.4 by axis.", "The 4f electrons of Gd are held in the core, so any band edge, level or trapping that they would bring is left out.", "Each charge's spin was chosen in PBEsol, at a k-point that splits degenerate levels, so a higher one may be the true one. Only the nearest neighbours are listed, so longer bonds may be left out.", "The remaining notes are on the crystal's structure and ground state.", "The gap in r²SCAN is typically 20 to 30% too narrow, by our tests."], "caution": "Some of these results are doubtful; see the notes after them.", "values": {"host_band_gap_eV": 6.88, "stable_charges": [1, 0, -1], "transition_levels": [{"charges": "+1/0", "above_valence_band_eV": 5.97, "below_conduction_band_eV": 0.91}, {"charges": "0/-1", "above_valence_band_eV": 6.4, "below_conduction_band_eV": 0.48}]}, "structure": {"cell": {"a": 5.559, "b": 3.762, "c": 7.052, "beta": 101.4}, "sites": [["Ca", "2e", 0.2312, 0.25, 0.4282], ["Al", "2e", 0.3464, 0.25, 0.8712], ["Al", "2e", 0.8442, 0.25, 0.8877], ["O", "2e", 0.0424, 0.25, 0.6969], ["O", "2e", 0.1433, 0.25, 0.0746], ["O", "2e", 0.5568, 0.25, 0.6934], ["O", "2e", 0.6421, 0.25, 0.0715]], "relaxed_in": "r²SCAN", "starting_structure": "a calculated one from the Materials Project"}, "ground_state": {"method": "r²SCAN", "program": "our DFT code", "energy_above_hull_meV_per_atom": 0, "magnetic_order": "none"}, "notes_on_the_results": {"notes": ["VASP then ran HSE06 on four of the defect's structures and on the perfect cell, with the atoms held. Those are the states that were stable in r²SCAN or might become so, and the hybrid hasn't tested any other charge. The valence-band top is the perfect cell's highest level, moved by r²SCAN's step from its k-point to the true top, and the gap of 6.9 eV is HSE06's by our DFT code.", "As the Fermi level rises through the gap, the defect's charge goes from +1 to 0, then −1. (+1/0) lies 5.97 eV above the valence-band top and 0.91 eV below the conduction-band bottom. (0/−1) lies 6.40 eV above the valence-band top and 0.48 eV below the conduction-band bottom.", "Counting from the valence-band top, the study from r²SCAN's energies, in the same gap, has (+1/0) at 5.93 eV; (0/−1) at 6.32 eV; (−1/−2) at 6.83 eV.", "At a charge of +1, it has 7 O at 2.31 to 2.42 Å, where Ca had 7 O at 2.33 to 2.47 Å. At a charge of 0, with one unpaired electron and 75% of the atoms' spin on one Gd, it has 7 O at 2.36 to 2.48 Å, where Ca had 7 O at 2.33 to 2.47 Å. At a charge of −1, with two unpaired electrons and 65% of the atoms' spin on one Gd, it has 7 O at 2.40 to 2.50 Å and 2 Al at 2.93 Å, where Ca had 7 O at 2.33 to 2.47 Å and 2 Al at 2.88 Å.", "In the study in r²SCAN, the last electron at a charge of −1 is bound hardly more deeply, if at all, than one that traps itself in the perfect crystal, which gains 0.47 eV with its self-interaction avoided. So it may belong or pass to the host, and that charge may not be stable. HSE06 often makes so wide a gap too narrow, by a few tenths of an eV or, in the widest, by over 2 eV, so levels may lie further from one edge or both than is given, and one just inside the true gap may be missed."]}, "run_times": {"this_property": ["Our DFT code, r²SCAN single point (14 atoms, 60 k-points): 4 s on 4 vCPUs (AMD EPYC).", "Our DFT code, HSE06 single point with band energies (14 atoms, 36 k-points, bands at 4 k-points): 27 s on 16 vCPUs (AMD EPYC).", "Our DFT code, r²SCAN single point with band energies (14 atoms, 128 k-points, bands at 4 k-points): 10 s on 4 vCPUs (AMD EPYC).", "Our DFT code, r²SCAN DFPT Γ-point phonons, permittivity and Born charges with their ground state (14 atoms, 60 k-points, further k-points of its own for the field's response): 17 s on 16 vCPUs (AMD EPYC).", "pydefect, finite-size charge corrections, 21 runs: 1 to 3 s each on 4 vCPUs, summing to 43 s.", "Its runs, timed or not, include those on the perfect crystal, and the semilocal search for the defect's structures."]}}